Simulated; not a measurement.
{"formula": "UPuFeRu", "space_group": "F-43m", "property": "plasma frequency and Fermi velocity", "method": {"name": "r²SCAN", "program": "The DFT code and BoltzTraP2 26.3.1", "known_error": "In our tests on 28 metals, its plasma frequencies missed the measured ones by 13% in the median and were mostly too high, most of all in the magnets Fe and FeSn, at 1.7 and 2.6 times the measured."}, "notes": ["BoltzTraP2 interpolated the bands from 120 irreducible k-points. The sums over the Fermi surface are at 300 K, without spin–orbit coupling. The plasma frequency is Drude's, unscreened. All electrons are taken to have one mean free path λ, which isn't calculated. Correlations that make electrons heavier are left out.", "In reality an actinide's 5f bands are much changed by spin–orbit coupling and by correlation, which are left out, so these figures are only a rough guide wherever those bands reach the Fermi level.", "These are the figures of the magnetic order that is given, and can change much with that order.", "The remaining notes are on the crystal's structure and ground state.", "r²SCAN puts the magnetic metals Cr, Fe and Co too low in energy beside many of their compounds, so one that has been made can seem unstable, most of all where that element is among its competing phases.", "A partly filled 5f shell has several states in r²SCAN, and a calculation can end in one that is up to 0.1 eV per atom above the lowest, with another gap and another ranking of the magnetic orders. In our tests, r²SCAN's volumes for metals with moments on uranium, plutonium or americium ran from 6% too small to 15% too large.", "The ground state's moments on uranium and plutonium are the spins alone, without the orbital moments that spin–orbit coupling brings. The real moments on uranium and plutonium, and their order, may be quite different, and in many such metals they vanish.", "r²SCAN can give a metal moments that are too large, or that the real one lacks, and can choose the wrong order."], "caution": "The crystal's structure or ground state is in some doubt; see the notes after the results.", "values": {"plasma_frequency_eV": 3.18, "rms_fermi_velocity_1e5_m_per_s": 2.67, "resistivity_times_mean_free_path_1e-16_ohm_m2": 14.1, "spin_polarisation_of_current_percent": 2}, "structure": {"cell": {"a": 6.444}, "sites": [["U", "4a", 0, 0, 0], ["Pu", "4c", 0.25, 0.25, 0.25], ["Fe", "4b", 0.5, 0.5, 0.5], ["Ru", "4d", 0.75, 0.75, 0.75]], "relaxed_in": "r²SCAN", "starting_structure": "a calculated one from the Alexandria database"}, "ground_state": {"method": "r²SCAN", "program": "dft", "energy_above_hull_meV_per_atom": 49, "magnetic_order": "ferrimagnetic"}, "notes_on_the_results": {"notes": ["The mean plasma frequency is 2.27 eV for the majority spin and 2.23 eV for the minority spin, which add in squares. In these sums the two spins have 0.63 and 0.28 states per eV and atom, with root-mean-square velocities of 2.29 and 3.36 × 10⁵ m/s. With one relaxation time, the current's spin polarisation is 2%, in favour of the majority spin.", "The remaining notes are on the crystal's structure and ground state.", "DFT can miss strong correlation in the 5f bands of uranium and plutonium, so the real states at the Fermi level may be quite different.", "Spin–orbit coupling takes the ground state's density of states at the Fermi level from 0.88 to 1.06 per eV per atom. So large a change may come from a sharp peak, and is then unreliable."]}, "run_times": {"this_property": ["r²SCAN single point with band energies, 2 runs (4 atoms, 15×15×15 k-mesh, spin-polarised): 86 s (bands at 47 k-points) and 89 s (bands at 120 k-points) on 4 vCPUs (Intel Xeon).", "r²SCAN single point with band energies (4 atoms, 15×15×15 k-mesh, bands at 320 k-points, spin-polarised): 41 s on 16 vCPUs (Intel Xeon).", "BoltzTraP2, band interpolation and Boltzmann transport, 2 runs (4 atoms, 9 bands): 8 s (47 irreducible k-points) and 9 s (120 irreducible k-points) on 4 vCPUs (AMD EPYC).", "Together these used 24 vCPU-minutes."]}}